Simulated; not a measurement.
{"formula": "TlAsBr4", "space_group": "C2/c", "property": "spin–orbit splittings at the band edges", "method": {"name": "r²SCAN with spin–orbit coupling", "program": "dft", "known_error": "In our tests on 11 semiconductors with no atom heavier than tellurium, r²SCAN's split-off energies were typically 5% under the measured ones (in Carrier and Wei, arXiv:cond-mat/0403409), while its gaps are usually too narrow, and its spin splittings have had only one test against measurement (Sakano et al., arXiv:1205.3005)."}, "notes": ["The bands, and so the gap, were made self-consistent with spin–orbit coupling, with no atom moved.", "The crystal has an inversion, which with time reversal keeps every level twofold, so no band's spins are split.", "Coordinates of k are in the reciprocal axes of the conventional cell.", "The remaining notes are on the crystal's structure and ground state.", "Without spin–orbit coupling, the gap in r²SCAN+rVV10 of a halide of Tl or Pb is typically about 10% too narrow.", "With spin–orbit coupling a gap in r²SCAN+rVV10 is usually too narrow, so it needn't be nearer the real one than the gap without."], "caution": "The crystal's structure or ground state is in some doubt; see the notes after the results.", "values": {"r²SCAN_gap_without_the_coupling_eV": 2.34, "r²SCAN_gap_with_the_coupling_eV": 2.24, "valence_top_at": "near k = (0.5, 0, −0.21)", "conduction_bottom_at": "Γ", "valence_spin_splitting_meV": 0, "valence_spin_splitting_coefficient_α_eV_Å": 0, "conduction_spin_splitting_meV": 0, "conduction_spin_splitting_coefficient_α_eV_Å": 0}, "structure": {"cell": {"a": 9.245, "b": 14.707, "c": 6.739, "beta": 121.92}, "sites": [["Tl", "4e", 0, 0.1077, 0.25], ["As", "4e", 0, 0.5856, 0.25], ["Br", "8f", 0.1491, 0.3001, 0.6695], ["Br", "8f", 0.235, 0.4409, 0.2005]], "relaxed_in": "r²SCAN+rVV10", "starting_structure": "a calculated one from the Alexandria database"}, "ground_state": {"method": "r²SCAN+rVV10", "program": "dft", "energy_above_hull_meV_per_atom": 34, "magnetic_order": "none"}, "notes_on_the_results": {"notes": ["Without the coupling, neither edge is a threefold level that lies clear of the other bands, so no split-off energy is given.", "The remaining notes are on the crystal's structure and ground state.", "The crystal's strongest bonds, judged by their lengths, formed layers before its relaxation, and now form a three-dimensional network."]}, "run_times": {"this_property": ["r²SCAN single point, 2 runs (12 atoms): 9 s (36 k-points) and 19 s (105 k-points) on 4 vCPUs (Intel Xeon).", "r²SCAN single point with band energies (12 atoms, 36 k-points, bands at 79 k-points): 9 s on 16 vCPUs (Intel Xeon).", "r²SCAN single point with band energies, 4 runs (12 atoms, 36 k-points): from 14 s to 18 s (both of those: bands at 17 k-points) on 4 vCPUs (Intel Xeon), summing to 63 s.", "r²SCAN+SOC single point with band energies (12 atoms, 36 k-points, with a search for the band edges over many further k-points): 22 s on 16 vCPUs (Intel Xeon).", "Together these used 14 vCPU-minutes."]}}